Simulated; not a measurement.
{"formula": "KGaSnSe4", "space_group": "I222", "property": "an insulator's optical gap, which is its quasiparticle gap less the exciton's binding", "method": {"name": "G₀W₀ with the Bethe–Salpeter equation, starting from the crystal as relaxed in r²SCAN+rVV10", "program": "dft", "as_run": ["Optical gap by G₀W₀ and the Bethe–Salpeter equation, in the DFT code, from r²SCAN's states on its structure from r²SCAN+rVV10. Spin–orbit coupling, phonons and the ions' screening are left out."], "by_quantity": ["optical gap: G₀W₀ and the Bethe–Salpeter equation, for the lowest exciton, which may be dark or indirect"], "in_general": "The lowest singlet exciton's binding energy is taken off G₀W₀'s gap from r²SCAN, which copper can make 1 eV too low. Spin–orbit coupling, phonons and the ions' screening are left out. The result missed 45 measured optical gaps above 3 eV by 0.4 eV on average, against HSE06's 0.8. It was 0.3 eV too high in d⁰ and f⁰ oxides under 5 eV, probably partly because our basis is incomplete, and averaged 0.3 too low above 5 eV. The DFT code calculates the quasiparticle levels and solves the equation. Our own scripts extrapolate both in k-points and basis, subtract the binding from the gap, and use the Wannier–Mott formula for an exciton that is too wide.", "caveats": ["No parameter was fitted to measurement, but r²SCAN is G₀W₀'s usual start here because it came nearest to measured gaps in tests, which may have included this crystal.", "The real crystal is tetragonal, of the TlSe type, with Ga and Sn mixed on one site and half its K sites empty. This is an ordered model of it, in I222."]}, "notes": ["Optical gap by G₀W₀ and the Bethe–Salpeter equation, in the DFT code, from r²SCAN's states on its structure from r²SCAN+rVV10. Spin–orbit coupling, phonons and the ions' screening are left out."], "values": {"optical_gap_by_G₀W₀_and_the_Bethe–Salpeter_equation_in_eV": 2.94, "energy_of_the_lowest_direct_exciton_by_G₀W₀_and_the_Bethe–Salpeter_equation_in_eV": 2.97, "excess_of_the_least_direct_gap_over_the_band_gap_by_G₀W₀_before_the_exciton_in_eV": 0.03, "binding_energy_of_the_exciton_that_the_optical_gap_counts_in_eV": 0.33, "band_gap_by_G₀W₀_before_the_exciton_in_eV": 3.27, "is_found_to_have_a_dark_or_weak_lowest_exciton_with_no_bright_line_within_0.4_eV_(counted_as_no_if_its_brightness_isn't_calculated)": false}, "structure": {"cell": {"a": 6.434, "b": 8.118, "c": 8.126}, "sites": [["K", "2a", 0, 0, 0], ["Ga", "2c", 0, 0, 0.5], ["Sn", "2d", 0, 0.5, 0], ["Se", "8k", 0.2368, 0.1676, 0.662]], "relaxed_in": "r²SCAN+rVV10", "starting_structure": "a guess, made by ordering the partly filled sites of an entry of the Crystallography Open Database"}, "notes_on_the_results": {"notes": ["Band gap by G₀W₀: 3.27 eV, indirect, from a point near k = (0, 0.29, 0.26) to the zone-boundary point k = (0, 0, 1). The least direct gap is 3.30 eV, at the zone-boundary point k = (0, 0, 1). Other k-points, in another valley or along a flat band, lie so near an edge in energy that whether the gap is direct is too close to tell. Taken at face value, the valence band is 0.03 eV lower at the zone-boundary point k = (0, 0, 1) than at a point near k = (0, 0.29, 0.26). In r²SCAN+rVV10 the valence-band top is at the zone-boundary point k = (0, 0, 1), where G₀W₀'s band is too near its own top to tell which is higher. Here k is in the reciprocal axes of the conventional cell.", "On r²SCAN's bands, all moved by one shift, the equation binds the lowest singlet exciton by 0.35 eV below the least direct gap, with an electronic permittivity of 4.59 in the random-phase approximation, after numerical corrections to the 0.36 and 0.35 eV that meshes of 128 and 216 k-points give. On G₀W₀'s own levels, by a run on a coarse mesh, that becomes 0.33 eV.", "The lowest singlet is dark, with an oscillator strength of only about 0.005 per nm³. It sets the optical gap all the same, since it can still absorb a little, by itself or with a phonon. Where the first bright line lies isn't settled.", "Optical gap: 2.94 eV, with a numerical error of about 0.06 eV. The binding energy is taken off the band gap, which lies a little under the least direct one.", "Spin–orbit coupling changes r²SCAN's gap by under 0.02 eV, which isn't included."], "on_the_method": {"uncertainty_of_the_calculation": {"optical gap": "0.06 eV"}}}, "run_times": {"this_calculation": ["G₀W₀@r²SCAN quasiparticle energies with their ground state, 4 runs (7 atoms): from 8 s (4 k-points, 532 bands, 100 eV screening cutoff) to 31 s (24 k-points, 532 bands, 100 eV screening cutoff) on 4 vCPUs (AMD EPYC), summing to 84 s.", "G₀W₀@r²SCAN quasiparticle energies with their ground state, 2 runs (7 atoms): 23 s (4×4×4 k-mesh, 532 bands, 100 eV screening cutoff) and 43 s (4 k-points, 2,078 bands, 260 eV screening cutoff) on 16 vCPUs.", "r²SCAN+rVV10 single point with band energies (7 atoms, 45 k-points, bands at 5 k-points): 5 s on 4 vCPUs (AMD EPYC).", "r²SCAN single point, 2 runs (7 atoms): 6 s (45 k-points) and 10 s (192 k-points) on 4 vCPUs (AMD EPYC).", "r²SCAN single point with band energies, 6 runs (7 atoms): from 4 s (45 k-points, bands at 1 k-point) to 15 s (192 k-points, bands at 53 k-points) on 4 vCPUs (AMD EPYC), summing to 53 s.", "r²SCAN DFPT permittivity and Born charges with their ground state (7 atoms, 96 k-points, 384-point k-mesh for the field's response in a reduced basis, 640-point k-mesh for the sum of the electric susceptibility): 3.9 min on 16 vCPUs (Intel Xeon).", "BSE@r²SCAN singlet and triplet excitons with their ground state and RPA screening, 5 runs (7 atoms): from 43 s (4×4×4 k-mesh, 5 valence and 2 conduction bands, 170 empty bands in the screening, 50 eV screening cutoff) to 12 min (4×4×4 k-mesh, 12 valence and 18 conduction bands, 556 empty bands in the screening, 110 eV screening cutoff) on 16 vCPUs (Intel Xeon), summing to 26 min.", "BSE@G₀W₀@r²SCAN singlet exciton with its quasiparticle energies and ground state (7 atoms, 128 k-points, 5 valence and 2 conduction bands, 482 empty bands in the screening, 100 eV screening cutoff): 36 min on 16 vCPUs (AMD EPYC).", "r²SCAN+SOC single point with band energies (7 atoms, 45 k-points, with a search for the band edges over many further k-points): 28 s on 16 vCPUs (AMD EPYC).", "Together these used 18 vCPU-hours."]}}